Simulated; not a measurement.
{"formula": "Sc3Rh2Sn", "space_group": "P4/mmm", "property": "Mössbauer parameters", "of": {"nucleus": "119Sn"}, "method": {"name": "r²SCAN", "program": "dft", "known_error": "In our tests its isomer shifts missed 27 measured ones by 0.12 mm/s on average, and its splittings were typically a quarter off, and too large for tin(II)."}, "notes": ["The parameters are for atoms at rest. Velocities are for the γ ray of 23.87 keV. The splitting has the sign of eQVzz, for the excited level's tabulated quadrupole moment Q of −132 mb (Stone, IAEA, INDC(NDS)-0833, 2021).", "The isomer shift is against CaSnO₃ or SnO₂, from the density at the nucleus by a straight line that is fitted to the measured shifts of 27 sites. How well it ranks similar crystals hasn't been tested.", "Spin–orbit coupling is left out, which can move the gradients at and beside Sn. In our tests it moved some heavy elements' by next to nothing, and Bi's in Bi₂Se₃ by over half."], "structure": {"cell": {"a": 3.167, "c": 11.172}, "sites": [["Sc", "1a", 0, 0, 0], ["Sc", "2g", 0, 0, 0.2955], ["Rh", "2h", 0.5, 0.5, 0.1503], ["Sn", "1d", 0.5, 0.5, 0.5]], "relaxed_in": "r²SCAN", "starting_structure": "a calculated one from the Alexandria database"}, "values": {"sites": {"Sn": {"isomer_shift_mm_per_s": 1.97, "quadrupole_splitting_mm_per_s": 1.42, "Vzz_1e21_V_per_m2": -17.1, "asymmetry": 0, "Vzz_axis": "along c"}}}, "ground_state": {"method": "r²SCAN", "program": "dft", "energy_above_hull_meV_per_atom": 63, "magnetic_order": "none"}, "notes_on_the_results": {"notes": ["By Löwdin's projections, Sn's valence shell holds 1.45 s and 3.11 p electrons, of which the p orbital along the axis of Vzz holds 1.24 electrons, and the two across it 0.94 each on average. These counts move charge from anions to cations, so they compare only between sites with like neighbours, and to about 0.03 electron. In our tests such counts followed large changes of a gradient, but not always those of about 10%. In a few test crystals an s electron was worth about +3.6 mm/s of shift, and a p electron −0.4."]}, "run_times": {"this_property": ["r²SCAN single point with electric field gradients (6 atoms, 3,380 k-points): 11 s on 16 vCPUs (AMD EPYC).", "r²SCAN single point with electric field gradients (6 atoms, 1,568 k-points): 14 s on 4 vCPUs (AMD EPYC).", "r²SCAN single point (6 atoms, 726 k-points): 13 s on 4 vCPUs (AMD EPYC).", "Together these used 4.7 vCPU-minutes."]}}